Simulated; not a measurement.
{"formula": "CsKNbSeS2", "space_group": "P-1", "property": "band gap", "method": {"name": "HSE06, without phonons or spin–orbit coupling, but for the values that name the coupling", "program": "dft", "known_error": "In our tests on 150 semiconductors to which it gave 1 to 4 eV, HSE06 missed the measured gap by 0.3 eV on average, and was up to about 1 eV too narrow in ionic ones."}, "notes": ["Coordinates of k are in the reciprocal axes of the conventional cell."], "structure": {"cell": {"a": 7.226, "b": 7.825, "c": 8.576, "alpha": 75.8, "beta": 66.41, "gamma": 63.43}, "sites": [["Cs", "2i", 0.2116, 0.4116, 0.1859], ["K", "2i", 0.4254, 0.8251, 0.345], ["Nb", "2i", 0.1142, 0.9476, 0.8236], ["Se", "2i", 0.3027, 0.6219, 0.7438], ["S", "2i", 0.134, 0.1682, 0.597], ["S", "2i", 0.2604, -0.013, 0.01]], "relaxed_in": "r²SCAN+rVV10", "starting_structure": "a calculated one from the Open Quantum Materials Database"}, "values": {"band_gap_eV": 1.83, "gap_type": "indirect", "valence_top_at": "zone-boundary point k = (0.5, 0.5, 0)", "conduction_bottom_at": "Γ", "least_direct_gap_eV": 2.05, "least_direct_gap_at": "zone-boundary point k = (0.5, 0, 0.5)", "band_gap_with_spin_orbit_eV": 1.83}, "ground_state": {"method": "r²SCAN+rVV10", "program": "dft", "energy_above_hull_meV_per_atom": 49, "band_gap_eV": 1.12, "magnetic_order": "none"}, "notes_on_the_results": {"notes": ["Spin–orbit coupling doesn't change the gap in r²SCAN on this structure, and so is taken not to change HSE06's."]}, "run_times": {"this_property": ["HSE06 single point with band energies, 2 runs (12 atoms, 48 k-points): 23 s (bands at 5 k-points) and 28 s (bands at 1 k-point) on 32 vCPUs (Intel Xeon).", "r²SCAN single point (12 atoms, 36 k-points): 16 s on 4 vCPUs (Intel Xeon).", "r²SCAN single point (12 atoms, 100 k-points): 11 s on 16 vCPUs (Intel Xeon).", "r²SCAN single point with band energies, 2 runs (12 atoms, 36 k-points): 10 s (bands at 52 k-points) and 11 s (bands at 120 k-points) on 16 vCPUs (Intel Xeon).", "r²SCAN+SOC single point with band energies (12 atoms, 36 k-points, with a search for the band edges over many further k-points): 20 s on 16 vCPUs (Intel Xeon).", "Together these used 42 vCPU-minutes.", "Of these, the runs added for a study of the band edges with spin–orbit coupling (methods run: r²SCAN, r²SCAN+SOC) used 15 vCPU-minutes.", "A calculation may also rest on runs that weren't added for it."]}}